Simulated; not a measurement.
{"formula": "Y6AgIn2", "space_group": "P4_2/mnm", "property": "a calculation that gave no result", "of": {"calculation": "the spins' linear response", "settings": {"transition": "Curie", "functional": "r2SCAN"}}, "method": {"name": "the spins' linear response, for the crystal as relaxed in r²SCAN", "program": "dft"}, "notes": ["The remaining notes are on the crystal's structure and ground state.", "r²SCAN can give a metal moments that are too large, or that the real one lacks, and can choose the wrong order."], "structure": {"cell": {"a": 10.011, "c": 5.077}, "sites": [["Y", "4f", 0.378, 0.378, 0], ["Y", "8i", 0.0253, 0.3162, 0], ["Ag", "2a", 0, 0, 0], ["In", "4g", 0.2944, 0.7056, 0]], "relaxed_in": "r²SCAN", "starting_structure": "a calculated one from the Alexandria database"}, "ground_state": {"method": "r²SCAN", "program": "dft", "energy_above_hull_meV_per_atom": 62, "magnetic_order": "ferromagnetic"}, "notes_on_the_results": {"notes": ["The calculation in r²SCAN gave no ordering temperature. The response couldn't be completed, as happens where a moment dies on the finer mesh or the state is unstable, so there are no values."]}, "run_times": {"this_calculation": ["r²SCAN single point (18 atoms, 32 k-points, spin-polarised, light settings): 50 s on 4 vCPUs (Intel Xeon).", "r²SCAN single point with exchange couplings, stopped by an error (18 atoms, 250 k-points, spin-polarised): 18 min on 16 vCPUs (Intel Xeon).", "Together these used 4.9 vCPU-hours."]}}